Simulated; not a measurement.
{"formula": "NiRh4Ir", "space_group": "Cmc2_1", "property": "Mössbauer parameters", "of": {"nucleus": "193Ir"}, "method": {"name": "r²SCAN", "program": "dft", "known_error": "These runs use the DFT code's usual PAW data, as the ground state did."}, "notes": ["The hyperfine field rests on the calculated magnetic order, leaves out its orbital and dipolar parts, which can be as large, and isn't given as a value. It has hardly been tested at this nucleus, and may be several times off.", "Spin–orbit coupling is left out, which can move the gradients at and beside Ir. In our tests it moved some heavy elements' by next to nothing, and Bi's in Bi₂Se₃ by over half.", "The gradients are those of the magnetic state, whose order, uneven filling of the orbitals or slight distortion can give a site a gradient or an asymmetry that the structure's symmetry forbids.", "Where the asymmetry is near 1, the signs and Vzz's axis say little.", "The remaining notes are on the crystal's structure and ground state.", "r²SCAN can give a metal moments that are too large, or that the real one lacks, and can choose the wrong order."], "caution": "The crystal's structure or ground state is in some doubt; see the notes after the results.", "values": {"sites": {"Ir": {"isomer_shift_mm_per_s": 0.73, "quadrupole_splitting_mm_per_s": 0.46, "Vzz_1e21_V_per_m2": 2.68, "asymmetry": 0.89, "Vzz_axis": "at 38° to its shortest bond (to Rh)", "contact_hyperfine_field_T": null}}}, "structure": {"cell": {"a": 2.681, "b": 13.899, "c": 8.653}, "sites": [["Ni", "4a", 0, 0.1669, 0], ["Rh", "4a", 0, 0.0564, 0.2438], ["Rh", "4a", 0, 0.169, 0.4973], ["Rh", "4a", 0, 0.3864, 0.2524], ["Rh", "4a", 0, 0.4987, 0.4955], ["Ir", "4a", 0, 0.2777, 0.747]], "relaxed_in": "r²SCAN", "starting_structure": "a calculated one from the Alexandria database"}, "ground_state": {"method": "r²SCAN", "program": "dft", "energy_above_hull_meV_per_atom": 49, "magnetic_order": "ferromagnetic", "kind_of_order_is_decided_in_this_method": false}, "notes_on_the_results": {"notes": ["The parameters are for atoms at rest. Velocities are for the γ ray of 73 keV. The splitting has the sign of eQVzz, for the ground level's tabulated quadrupole moment Q of +751 mb (Stone, IAEA, INDC(NDS)-0833, 2021).", "At Ir, a coarser mesh of k-points changes the quadrupole splitting by 0.06 mm/s.", "At Ir the calculation gives a contact hyperfine field of −21.3 T, counted as positive along the crystal's net spin moment.", "By Löwdin's projections in the DFT code, Ir's d orbitals hold 7.86 electrons, and dxy + dx²−y² − (dxz + dyz)/2 − dz² is +0.06, with z along the axis of Vzz. These counts move charge from anions to cations, so they compare only between sites with like neighbours, and to about 0.03 electron. A positive imbalance makes Vzz more positive, but uneven p orbitals, which aren't counted, often outweigh it.", "The isomer shift is against Ir metal, from the density at the nucleus by a straight line that is fitted to the measured shifts of 7 sites. So few sites make the known error itself unsure, and five of them are complex ions, which we calculated in salts of our own choice.", "The remaining notes are on the crystal's structure and ground state.", "The magnetic order is undecided, since the lowest states are too close to rank with confidence."]}, "run_times": {"this_property": ["r²SCAN single point with electric field gradients (12 atoms, 1,344 k-points, spin-polarised): 4.7 min on 16 vCPUs (Intel Xeon).", "r²SCAN single point with electric field gradients on a coarser k-mesh as a check (12 atoms, 540 k-points, spin-polarised): 3.4 min on 4 vCPUs (Intel Xeon).", "r²SCAN single point (12 atoms, 540 k-points, spin-polarised): 2.7 min on 16 vCPUs (Intel Xeon).", "Together these used 2.2 vCPU-hours."]}}